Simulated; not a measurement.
{"formula": "RbIn2PuI6", "space_group": "R3", "property": "magnetic ground state among collinear orders", "method": {"name": "r²SCAN+rVV10", "program": "dft", "known_error": "On compounds of Ce, Yb and the actinides in our tests, it told rightly whether a magnet has a net moment or is an antiferromagnet in 29 of 41, and gave moments to 30 of 43 that have no magnetic order."}, "notes": ["The moments are spins alone, and a site's is that within a sphere whose radius is about 0.4 of its atom's shortest bond.", "The values with spin–orbit coupling rest on a further run, with no atom moved and the spins started along c. All the others leave it out. A small change in an actinide's spin doesn't show that the coupling matters little.", "A partly filled 5f shell has several states in r²SCAN, and a calculation can end in one that is up to 0.1 eV per atom above the lowest, with another gap and another ranking of the magnetic orders.", "The moments on plutonium are the spins alone, without the orbital moment, which opposes the spin and is usually as large or larger. The real moments on plutonium, and their order, may be quite different, or they may vanish. With five 5f electrons plutonium's real moment is about 1 μB at most, and with six it is zero, so a larger spin here doesn't mean a larger real moment.", "The fillings of the 5f orbitals in these states weren't compared, so some of the difference between them may not be a coupling of the spins.", "r²SCAN puts the filled 5f levels of plutonium too high and the empty ones too low, so the real gap may be much wider than r²SCAN's, as it was by 1.5 to 2 eV in our tests of three dioxides."], "caution": "Some of these results are doubtful; see the notes after them.", "structure": {"cell": {"a": 8.638, "c": 21.655}, "sites": [["Rb", "3a", 0, 0, 0], ["In", "3a", 0, 0, 0.2022], ["In", "3a", 0, 0, 0.724], ["Pu", "3a", 0, 0, 0.5214], ["I", "9b", 0.0577, 0.3505, 0.1093], ["I", "9b", 0.0714, 0.7003, 0.2794]], "relaxed_in": "r²SCAN+rVV10", "starting_structure": "a calculated one from the Alexandria database"}, "values": {"magnetic_order": "antiferromagnetic", "kind_of_order_is_decided_in_this_method": false, "net_moment_μB_per_formula_unit": 0.0, "site_moments_μB": {"Pu": [4.94, -4.94]}, "with_spin_orbit": {"sizes_of_spin_moments_μB": {"Pu": 4.77}}, "without_it_on_the_same_k_points": {"sizes_of_spin_moments_μB": {"Pu": 4.94}}, "list_of_orders": [{"order": "the ground state's order (spins opposed in 2/3 of the Pu–Pu pairs at 8.59 Å and 2/3 at 8.82 Å)", "energy_meV_per_magnetic_atom": -18.3}, {"order": "spins opposed in 2/3 of the Pu–Pu pairs at 8.59 Å and 1/3 at 8.82 Å", "energy_meV_per_magnetic_atom": -16.7}, {"order": "parallel spins", "energy_meV_per_magnetic_atom": 0}, {"order": "spins opposed in none of the Pu–Pu pairs at 8.59 Å and all at 8.82 Å", "energy_meV_per_magnetic_atom": 0.1}]}, "ground_state": {"method": "r²SCAN+rVV10", "program": "dft", "energy_above_hull_meV_per_atom": 67}, "notes_on_the_results": {"notes": ["Its opposed spins lie so far apart that its lead over parallel ones probably comes from another filling of the orbitals, and not from their coupling, so the kind of order isn't decided.", "By their coarse meshes of k-points, the list's energies can be several meV off.", "Spins are opposed in 2/3 of the Pu–Pu pairs at 8.64 Å and in 2/3 at 8.77 Å. The spins form alternating (012) layers, 6.2 Å apart. With its spins parallel, the net moment is 5.00 μB per formula unit, which counts the spin outside the spheres too.", "This is the lowest state found from four collinear starts. The list's distances and energies, per Pu, are from rougher runs with fewer k-points, on the structure relaxed from parallel spins. With the two compared states relaxed and with the full k-points, this state lies 23 meV per Pu below parallel spins.", "In its magnetic order, a distortion strains the crystal by up to 1.2% and shifts atoms by up to 0.05 Å, which is averaged out in the structure that is given.", "The ground state's band edges weren't searched for again with spin–orbit coupling, so its gap with that may be too wide."]}}